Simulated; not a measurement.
{"formula": "SeF", "space_group": "P1", "property": "effective masses", "method": {"name": "r²SCAN+rVV10 without spin–orbit coupling or phonons, as the bare bands' conductivity masses, averaged over each edge's carriers at 300 K", "program": "The DFT code and BoltzTraP2 26.3.1", "known_error": "In our tests against HSE06 with spin–orbit coupling, r²SCAN's mean masses were 8% off for the electrons of 12 semiconductors and 13% off for the holes of nine, which were mostly too light."}, "notes": ["A carrier's mass is the harmonic mean over directions.", "The distance to the next band is the least at one k-point, among the states within 0.1 eV of the edge.", "Values are capped at 50 mₑ. A heavier mass is only rough, and the interpolation's noise can make it far too light.", "Coordinates of k are in the reciprocal axes of the conventional cell.", "The remaining notes are on the crystal's structure and ground state.", "The gap of a halide in r²SCAN+rVV10 is typically 25 to 35% too narrow, by our tests."], "caution": "The crystal's structure or ground state is in some doubt; see the notes after the results.", "structure": {"cell": {"a": 4.871, "b": 4.538, "c": 7.569, "alpha": 100.03, "beta": 103.29, "gamma": 98.06}, "sites": [["Se", "1a", 0, 0, 0], ["Se", "1a", 0.1089, 0.6205, 0.666], ["Se", "1a", 0.4187, 0.0013, 0.233], ["Se", "1a", 0.6628, 0.6648, 0.0945], ["F", "1a", 0.1384, 0.4414, 0.4505], ["F", "1a", 0.4356, 0.895, 0.6951], ["F", "1a", 0.7475, 0.4046, 0.6141], ["F", "1a", 0.944, 0.8885, 0.5719]], "relaxed_in": "r²SCAN+rVV10", "starting_structure": "a calculated one from the Alexandria database"}, "values": {"electron_mass_mₑ": 0.94, "electron_masses_by_direction_mₑ": {"at 19° from [110]": 0.48, "at 20° from b": 0.93, "normal to the ab plane": "over 50"}, "electron_density_of_states_mass_mₑ": 2.2, "effective_density_of_conduction_states_at_300_K_per_cm3": 8.3e+19, "conduction_bottom_at": "zone-boundary point k = (0.5, 0, −0.5)", "distance_to_the_next_conduction_band_eV": 0.52, "hole_mass_mₑ": 1.9, "hole_masses_by_direction_mₑ": {"at 11° from a": 1.1, "at 3° from b": 1.9, "at 5° from the normal to the ab plane": 6.6}, "hole_density_of_states_mass_mₑ": 3.1, "effective_density_of_valence_states_at_300_K_per_cm3": 1.4e+20, "valence_top_at": "near k = (0.39, 0.43, −0.47)", "distance_to_the_next_valence_band_eV": 0.42}, "ground_state": {"method": "r²SCAN+rVV10", "program": "dft", "energy_above_hull_meV_per_atom": 38, "magnetic_order": "none"}, "notes_on_the_results": {"notes": ["Electrons, whose edge lies at the zone-boundary point k = (0.5, 0, −0.5): 0.48 mₑ at 19° from [110], 0.93 at 20° from b and 330 normal to the ab plane, with a harmonic mean of 0.94. Their density-of-states mass, with all bands and valleys, is 2.23 mₑ. At the edge's own wavevector, the next band lies 0.67 eV higher. Among the states within 0.1 eV of the edge, that vertical distance falls to about 0.52 eV.", "The remaining notes are on the crystal's structure and ground state.", "The crystal's relaxation moved far from the starting structure."]}, "run_times": {"this_property": ["r²SCAN+rVV10 single point with band energies, 5 runs (8 atoms, 72 k-points): from 8 s (bands at 261 k-points) to 14 s (bands at 320 k-points) on 16 vCPUs (AMD EPYC), summing to 56 s.", "r²SCAN+rVV10 single point with band energies (8 atoms, 72 k-points, bands at 1 k-point): 13 s on 4 vCPUs (AMD EPYC).", "BoltzTraP2, band interpolation and Boltzmann transport (8 atoms, 3 bands, 712 irreducible k-points): 16 s on 4 vCPUs (AMD EPYC).", "Together these used 17 vCPU-minutes."]}}